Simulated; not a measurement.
{"material": "Na(110) on TiAl-ended Ti₃AlC(001) (antiperovskite structure)", "family": "metal films on conducting carbides and nitrides", "design": {"metal": "Na(110)", "substrate": "Ti3AlC(001):TiAl"}, "interface": "Na(110) on TiAl-ended Ti₃AlC(001) (antiperovskite structure)", "metal_structure": "bcc", "model": "A clean film on a clean face, at 0 K. It is strained to a common cell with at least six of its atoms to a layer, and never to a smaller one or a multiple of that, even where the two lattices match, so it usually meets the face at many different sites. The work of adhesion is the work to part them, or twice the metal's surface energy if that is less. The contact angle follows from it by the Young–Dupré equation.", "method": "r²SCAN+rVV10 with PAW at 450 eV, in the DFT code. The learned potential PET-MAD searched for the face's reconstruction and the film's placing, and DFT relaxed the lowest that it found, with the ceramic's lower half held and the film's outer layers rigid. There is no dipole correction. Each material's crystal and surface energy, and an insulator's band edges, were calculated once beforehand, and aren't among this design's timed runs.", "check_against_measurements": {"summary": "The work of adhesion was compared with published wetting, mostly read at second hand (Samsonov 1980, Xiao 1996, Nicholas 1998, Frage 2002, and others). Nearly all is of liquid drops, whose works were divided by 0.78, the median ratio of the liquids' measured tensions to the calculated surface energies. Only six pairs on these crystals were scored, too few for a verdict. Changes between Ag, Cu, Co and Ni on TiN were 0.89 J/m² off, against 1.68 for predicting none. The one change of substrate was 2.7 J/m² off, against a single doubtful angle for Co on ZrN, so the least change is supported only for a change of metal. On TiN and TiC, Ag, Cu, Co and Sn came out 0.5 to 1.2 J/m² too high. Pairs that reacted in the laboratory or were disputed were left out, though some are allowed here, such as Co on TiC. The angle was not scored, and the height is unchecked. Those six are all on the rock salt structure. Two that were found later, Cu on Mo₂C and Ag on Ti₂SnC, were missed by 0.1 and 0.2 J/m². The second was calculated to wet fully, so its value is just twice silver's surface energy. The other structures are unchecked, as are films of Sb, Bi and compounds.", "properties": {"work of adhesion": {"bar": "missed, with an error in a change of 1.30 J/m² where at most 0.45 was allowed, on 4 independent changes where 8 were needed", "least_change_taken_as_resolved": "1.5 J/m²"}}}, "warnings": ["This face's ending names its highest atoms, or an ionic crystal's highest cation, which needn't make up its whole outer plane."], "work_of_adhesion_J_per_m2": 0.53, "work_to_part_J_per_m2": 1.06, "work_to_part_before_sides_relax_J_per_m2": 1.08, "work_to_part_by_PET_MAD_J_per_m2": 0.91, "given_back_as_sides_relax_J_per_m2": {"film": 0.02, "ceramic": 0.0}, "contact_angle_degrees": 0, "metal_surface_energy_J_per_m2": 0.26, "ceramic_surface_energy_mean_of_both_faces_J_per_m2": 2.25, "first_layer_above_highest_ceramic_atom_angstrom": 2.79, "first_layer_to_nearest_ceramic_atom": {"Na–Ti": {"least_angstrom": 3.38, "mean_angstrom": 3.4, "film_atoms": 7, "film_atoms_near_the_least": 7, "near_means_within_angstrom": 0.35}, "Na–Al": {"least_angstrom": 3.16, "mean_angstrom": 3.26, "film_atoms": 7, "film_atoms_near_the_least": 7, "near_means_within_angstrom": 0.35}, "Na–C": {"least_angstrom": 5.18, "mean_angstrom": 5.2, "film_atoms": 7, "film_atoms_near_the_least": 7, "near_means_within_angstrom": 0.35}}, "in_the_top_angstrom_of_a_cell_of_the_bare_face": "1 Ti and 1 Al", "area_angstrom2": 86.5, "film_principal_strains": [-0.0016, -0.0116], "angle_as_laid_between_film_shortest_in_plane_bond_and_face_shortest_repeat_degrees": 9.5, "k_mesh": [5, 2, 1], "crystals": ["Ti₃AlC is indexed in Pm-3m, with a = 4.160 Å, as DFT relaxed it. It started from the Materials Project's entry mp-3271, which PET-MAD relaxed first."], "structure_relaxed_by_PET_MAD": {"cell_angstrom": [[4.16, 4.16, 0.0], [-8.321, 12.481, 0.0], [0.0, 0.0, 29.186]], "elements": ["Ti", "Ti", "Ti", "Ti", "Ti", "Al", "Al", "Al", "Al", "Al", "Ti", "Ti", "Ti", "Ti", "Ti", "Ti", "Ti", "Ti", "Ti", "Ti", "C", "C", "C", "C", "C", "Ti", "Ti", "Ti", "Ti", "Ti", "Al", "Al", "Al", "Al", "Al", "Ti", "Ti", "Ti", "Ti", "Ti", "Ti", "Ti", "Ti", "Ti", "Ti", "C", "C", "C", "C", "C", "Na", "Na", "Na", "Na", "Na", "Na", "Na", "Na", "Na", "Na", "Na", "Na", "Na", "Na", "Na", "Na", "Na", "Na", "Na", "Na", "Na", "Na", "Na", "Na", "Na", "Na", "Na", "Na"], "positions_angstrom": [[-2.074, 6.237, 11.844], [-2.079, 10.407, 11.85], [-6.236, 10.402, 11.849], [2.076, 2.086, 11.845], [2.079, 6.24, 11.849], [-4.167, 8.312, 11.845], [-4.168, 12.474, 11.844], [4.167, 4.168, 11.846], [0.014, 4.175, 11.832], [0.006, 8.326, 11.845], [-2.077, 8.318, 9.834], [-2.078, 12.478, 9.833], [-6.238, 12.479, 9.835], [2.085, 4.16, 9.832], [-2.077, 4.16, 9.83], [-4.162, 6.237, 9.833], [-4.164, 10.397, 9.832], [-4.162, 14.558, 9.832], [-0.0, 2.078, 9.829], [-0.001, 6.24, 9.829], [-2.081, 6.239, 9.817], [-2.083, 10.398, 9.819], [-6.243, 10.398, 9.819], [2.079, 2.079, 9.817], [2.08, 6.24, 9.818], [-2.08, 6.241, 7.746], [-2.08, 10.401, 7.746], [-6.241, 10.401, 7.746], [2.08, 2.08, 7.746], [2.08, 6.241, 7.746], [-4.16, 8.321, 7.746], [-4.16, 12.481, 7.746], [0.0, 0.0, 7.746], [-0.0, 4.16, 7.746], [-0.0, 8.321, 7.746], [-2.08, 8.321, 5.813], [-2.08, 12.481, 5.813], [-6.241, 12.481, 5.813], [2.08, 4.16, 5.813], [-2.08, 4.16, 5.813], [-4.16, 6.241, 5.815], [-4.16, 10.401, 5.815], [-4.16, 14.561, 5.815], [-0.0, 2.08, 5.815], [-0.0, 6.241, 5.815], [-2.08, 6.241, 5.5], [-2.08, 10.401, 5.5], [-6.24, 10.401, 5.5], [2.08, 2.08, 5.5], [2.08, 6.241, 5.5], [-1.575, 20.554, 14.661], [-5.015, 19.9, 14.747], [-4.396, 23.35, 14.649], [-8.225, 22.754, 14.607], [-7.758, 26.272, 14.72], [-11.135, 25.498, 14.709], [-2.175, 16.737, 14.605], [-4.238, 14.75, 17.673], [-3.601, 18.341, 17.71], [-3.005, 21.932, 17.742], [-6.596, 21.331, 17.7], [-6.026, 24.854, 17.676], [-9.61, 24.229, 17.739], [-9.027, 27.809, 17.737], [-1.543, 20.424, 20.709], [-5.109, 19.829, 20.709], [-4.515, 23.395, 20.709], [-8.081, 22.801, 20.709], [-7.486, 26.367, 20.709], [-11.052, 25.773, 20.709], [-2.137, 16.858, 20.709], [-4.218, 14.777, 23.686], [-3.623, 18.343, 23.686], [-3.029, 21.909, 23.686], [-6.595, 21.315, 23.686], [-6.001, 24.881, 23.686], [-9.567, 24.287, 23.686], [-8.972, 27.853, 23.686]]}, "structure_relaxed_by_DFT": {"cell_angstrom": [[4.16, 4.16, 0.0], [-8.321, 12.481, 0.0], [0.0, 0.0, 29.186]], "elements": ["Ti", "Ti", "Ti", "Ti", "Ti", "Al", "Al", "Al", "Al", "Al", "Ti", "Ti", "Ti", "Ti", "Ti", "Ti", "Ti", "Ti", "Ti", "Ti", "C", "C", "C", "C", "C", "Ti", "Ti", "Ti", "Ti", "Ti", "Al", "Al", "Al", "Al", "Al", "Ti", "Ti", "Ti", "Ti", "Ti", "Ti", "Ti", "Ti", "Ti", "Ti", "C", "C", "C", "C", "C", "Na", "Na", "Na", "Na", "Na", "Na", "Na", "Na", "Na", "Na", "Na", "Na", "Na", "Na", "Na", "Na", "Na", "Na", "Na", "Na", "Na", "Na", "Na", "Na", "Na", "Na", "Na", "Na"], "positions_angstrom": [[-2.075, 6.238, 11.858], [-2.084, 10.408, 11.862], [-6.232, 10.396, 11.862], [2.075, 2.086, 11.859], [2.079, 6.238, 11.866], [-4.168, 8.307, 11.785], [-4.174, 12.475, 11.785], [4.169, 4.163, 11.778], [0.013, 4.175, 11.781], [0.002, 8.328, 11.778], [-2.081, 8.321, 9.813], [-2.082, 12.48, 9.812], [-6.24, 12.481, 9.813], [2.082, 4.162, 9.812], [-2.078, 4.162, 9.813], [-4.161, 6.241, 9.812], [-4.162, 10.399, 9.812], [-4.161, 14.561, 9.813], [0.0, 2.082, 9.812], [0.0, 6.243, 9.812], [-2.08, 6.242, 9.82], [-2.083, 10.4, 9.822], [-6.243, 10.4, 9.822], [2.08, 2.081, 9.82], [2.082, 6.243, 9.824], [-2.08, 6.241, 7.746], [-2.08, 10.401, 7.746], [-6.241, 10.401, 7.746], [2.08, 2.08, 7.746], [2.08, 6.241, 7.746], [-4.16, 8.321, 7.746], [-4.16, 12.481, 7.746], [0.0, 0.0, 7.746], [0.0, 4.16, 7.746], [0.0, 8.321, 7.746], [-2.08, 8.321, 5.813], [-2.08, 12.481, 5.813], [-6.241, 12.481, 5.813], [2.08, 4.16, 5.813], [-2.08, 4.16, 5.813], [-4.16, 6.241, 5.815], [-4.16, 10.401, 5.815], [-4.16, 14.561, 5.815], [-0.0, 2.08, 5.815], [-0.0, 6.241, 5.815], [-2.08, 6.241, 5.5], [-2.08, 10.401, 5.5], [-6.24, 10.401, 5.5], [2.08, 2.08, 5.5], [2.08, 6.241, 5.5], [-1.501, 20.614, 14.635], [-4.913, 20.009, 14.734], [-4.332, 23.425, 14.63], [-8.256, 22.717, 14.591], [-7.849, 26.162, 14.697], [-11.243, 25.404, 14.69], [-2.209, 16.697, 14.59], [-4.244, 14.742, 17.645], [-3.588, 18.345, 17.696], [-2.988, 21.949, 17.728], [-6.591, 21.345, 17.688], [-6.034, 24.849, 17.648], [-9.631, 24.208, 17.728], [-9.047, 27.787, 17.727], [-1.543, 20.423, 20.71], [-5.109, 19.828, 20.71], [-4.515, 23.394, 20.71], [-8.081, 22.8, 20.71], [-7.487, 26.366, 20.71], [-11.053, 25.772, 20.71], [-2.138, 16.856, 20.71], [-4.218, 14.776, 23.687], [-3.623, 18.342, 23.687], [-3.029, 21.908, 23.687], [-6.595, 21.314, 23.687], [-6.001, 24.88, 23.687], [-9.567, 24.286, 23.687], [-8.972, 27.852, 23.687]]}, "work_of_adhesion_is_capped": "The calculated work to part is larger than the metal's own work of cohesion, so the work of adhesion is the latter. The work to part is the interface's, and a margin of under about 0.1 J/m² doesn't settle which would break first.", "run_times": ["search of a film's placings with PET-MAD (78 atoms): 41 s on 16 vCPUs (AMD EPYC).", "r²SCAN+rVV10 relaxation of a slab, 5 runs (28 to 78 atoms): 13 to 134 s each on 16 vCPUs (AMD EPYC, Intel Xeon)."]}